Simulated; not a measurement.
{"formula": "AlPO4", "space_group": "P2_1", "property": "Seebeck coefficient against doping and temperature", "of": {"carriers": "holes"}, "method": {"name": "Boltzmann equation at a constant relaxation time, on HSE06's bands with spin–orbit coupling, as our own script fitted them to its levels and r²SCAN's", "program": "The DFT code and BoltzTraP2 26.3.1", "known_error": "In our only tests with gaps over 1 eV in r²SCAN, on three oxides and TiCoSb, whose gaps reach 2.2 eV, it fell short of all 14 measured coefficients, typically by a third. Our checks add no k-points between the lines that a note describes, so a value can occasionally be off by several times what they show, above all where many bands cross near an edge, as in a supercell."}, "notes": ["Each mass is that of one parabolic band with as many holes and the same conductivity or Seebeck coefficient.", "While one sign of carrier conducts, the coefficient depends on how the relaxation time changes with energy, and not on its length. The second set of values has scattering in proportion to the density of states, which in doped crystals missed measurements by more, nearly always falling short, and sometimes had the wrong sign.", "Doping only moves the Fermi level in the static crystal's bands, which is crude at 10²¹ per cm³. Phonon drag and polarons are left out, and whether the crystal can be so doped or so heated isn't calculated.", "The remaining notes are on the crystal's structure and ground state.", "A real form can lie above another if it is made at high pressure or temperature. DFT can also misrank two forms, as r²SCAN puts rutile above anatase, and hcp Co above bcc.", "The gap in r²SCAN is typically 20 to 30% too narrow, by our tests."], "caution": "Some of these results are doubtful; see the notes after them.", "structure": {"cell": {"a": 5.091, "b": 8.316, "c": 4.984, "beta": 119.2}, "sites": [["Al", "2a", 0.1709, 0, 0.4251], ["P", "2a", 0.1738, 0.3741, 0.247], ["O", "2a", -0.0557, 0.3855, 0.9057], ["O", "2a", 0.0805, 0.482, 0.4346], ["O", "2a", 0.1923, 0.2005, 0.3494], ["O", "2a", 0.52, 0.9296, 0.7043]], "relaxed_in": "r²SCAN", "starting_structure": "a measured one from the Crystallography Open Database"}, "values": {"net_doping_per_cm3": [1e+18, 1e+19, 1e+20, 1e+21], "seebeck_coefficient_microvolt_per_K": {"300 K": [707, 508, 310, 121], "600 K": [780, 582, 384, 191], "900 K": [822, 623, 425, 229]}, "seebeck_coefficient_with_scattering_by_density_of_states_microvolt_per_K": {"300 K": [687, 488, 290, 94], "600 K": [744, 545, 347, 150], "900 K": [783, 584, 386, 189]}, "seebeck_coefficient_by_axis_microvolt_per_K": {"best conducting": {"300 K": [710, 512, 314, 128], "600 K": [787, 589, 391, 198], "900 K": [823, 625, 427, 230]}, "second": {"300 K": [698, 499, 300, 100], "600 K": [750, 551, 353, 155], "900 K": [794, 596, 397, 202]}, "third": {"300 K": [null, null, null, null], "600 K": [null, null, null, 375], "900 K": [976, 778, 579, 373]}}, "conductivity_over_relaxation_time_1e18_per_ohm_m_s": {"300 K": [0.0089, 0.089, 0.88, 8.2], "600 K": [0.0073, 0.073, 0.72, 6.8], "900 K": [0.0059, 0.059, 0.59, 5.5]}, "conductivity_over_relaxation_time_by_axis_1e18_per_ohm_m_s": {"best conducting": {"300 K": [0.018, 0.18, 1.8, 17], "600 K": [0.016, 0.16, 1.6, 15], "900 K": [0.013, 0.13, 1.3, 12]}, "second": {"300 K": [0.0082, 0.082, 0.81, 7.2], "600 K": [0.0057, 0.057, 0.56, 4.8], "900 K": [0.004, 0.04, 0.39, 3.5]}, "third": {"300 K": [null, null, null, null], "600 K": [null, null, null, 0.39], "900 K": [0.00057, 0.0057, 0.058, 0.64]}}, "fermi_level_below_the_valence_band_top_eV": {"300 K": [-0.16, -0.1, -0.04, 0.05], "600 K": [-0.36, -0.24, -0.12, 0.01], "900 K": [-0.59, -0.41, -0.23, -0.04]}, "conductivity_mass_in_electron_masses": {"300 K": [3.2, 3.2, 3.2, 3.4], "600 K": [3.9, 3.9, 3.9, 4.2], "900 K": [4.8, 4.8, 4.8, 5.1]}, "seebeck_mass_in_electron_masses": {"300 K": [5.2, 5.2, 5.1, 4.6], "600 K": [4.6, 4.6, 4.6, 4.4], "900 K": [4.2, 4.2, 4.2, 4.1]}, "highest_power_factor_over_relaxation_time_1e10_W_per_m_K2_s": {"300 K": 13, "600 K": 25, "900 K": 29}, "doping_at_that_power_factor_per_cm3": {"300 K": 5e+20, "600 K": 1e+21, "900 K": 1e+21}, "seebeck_coefficient_at_that_power_factor_microvolt_per_K": {"300 K": 168, "600 K": 191, "900 K": 229}, "gap_of_these_bands_eV": 7.43}, "ground_state": {"method": "r²SCAN", "program": "dft", "energy_above_hull_meV_per_atom": 10, "magnetic_order": "none"}, "notes_on_the_results": {"notes": ["The bands are r²SCAN's, corrected by a fit to HSE06's own levels at 62 k-points. Near the edges the fit misses a point that is left out of it by about 1 meV, on average.", "The bands have a gap of 7.43 eV, against a gap of 6.28 eV in r²SCAN with spin–orbit coupling.", "Within 0.3 eV of their top, the valence bands have maxima at the zone-boundary point k = (0.5, 0, 0) (one valley) and at Γ (one valley, 0.15 eV lower). Here k is in the reciprocal axes of the conventional cell. Valleys with a barrier of under 15 meV between them count as one. Where two bands cross, the interpolation can make the crossing look like a valley.", "The sums count the calculated bands' states within 1.2 eV of the band edges, with BoltzTraP2's limit on the Fermi function's argument (fd._FD_XMAX) set to 60. For the second set, our script finds the mean squared velocity at each energy in bins of 0.005 meV, on up to eight randomly shifted k-meshes.", "BoltzTraP2 interpolated the bands from 949 k-points that symmetry leaves distinct, and misses further points near the edges by about 1 meV. The crystal's lattice planes lie up to 8.3 Å apart, so each k-point near a band edge was put on a line of 12 across the zone, at right angles to those planes. As a check, the sums were repeated with lines of half as many, and with a Fourier series that is smoother from one line to the next, each time with other random shifts. That changes the given tables of Seebeck coefficients and conductivities by 5% or less, with a coefficient's size taken as at least 86 μV/K and at most 500. Any that it changes by over 5%, or doesn't give, is null, as is an axis's coefficient wherever its conductivity is. So is any mass or power factor that rests on one, or itself changes by over 10%, or whose best doping isn't settled. The values along an axis are null wherever it conducts under 2% as well as the best, since the fit's errors of a few meV can exceed the bands' own dispersion along it.", "The values without an axis are for grains of all orientations side by side. In so low a symmetry the axes are the conductivity's principal ones, which are found anew at each doping and temperature. It can conduct under 5% as well along the third as it does at best, so the coefficient there is of little use.", "The highest power factor is sought among the dopings of 10¹⁷ to 10²¹ per cm³ that give the coefficient the carriers' own sign, and leave the Fermi level within 0.5 eV of the gap. At 600 and 900 K it is still rising at one of those limits.", "The remaining notes are on the crystal's structure and ground state.", "The crystal's relaxation moved far from the starting structure.", "The crystal lies 10 meV per atom above another structure of this formula, a measured one (COD 9010367) in space group P3_121."]}, "run_times": {"this_property": ["r²SCAN+SOC single point with band energies, 5 runs (12 atoms, 48 k-points): from 10 s (bands at 16 k-points) to 34 s (bands at 109 k-points) on 16 vCPUs (Intel Xeon), summing to 1.9 min.", "Gaussian-process model of a hybrid's correction to the bands, 3 runs: 2 to 4 s each on 4 vCPUs (Intel Xeon), summing to 9 s.", "HSE06+SOC single point with band energies, 2 runs (12 atoms, 32 k-points, light settings): 84 s (bands at 20 k-points) and 3.3 min (bands at 26 k-points) on 16 vCPUs (Intel Xeon).", "r²SCAN+SOC single point with band energies, 4 runs (12 atoms, 48 k-points): from 51 s (bands at 165 k-points) to 79 s (bands at 166 k-points) on 16 vCPUs (Intel Xeon), summing to 4.4 min.", "BoltzTraP2, band interpolation and Boltzmann transport, 3 runs (12 atoms, 16 bands): from 38 s (949 irreducible k-points) to 46 s (540 irreducible k-points) on 4 vCPUs (AMD EPYC), summing to 2.2 min.", "BoltzTraP2, band interpolation and search for valleys (12 atoms, 16 bands, 294 irreducible k-points): 7 s on 4 vCPUs (AMD EPYC).", "Together these used 3.1 vCPU-hours."]}}